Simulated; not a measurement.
{"series": "Ions by the loss of CO from M(CO)4(PMe3), in the gas", "what_changes": "the central atom, M", "about": "These values are gathered from the members' own records, and the series may have further members that aren't given here. A pair of members is compared in the methods that have both. The methods disagree on it if two put it in opposite orders, each by more than any stated margin, and it's otherwise too close to tell if one is within that margin. Signs are counted likewise. A percentage is null where the mean size is within the margin. Agreement between methods doesn't show that they're right.", "quantities": [{"quantity": "the threshold at 0 K of dissociative ionisation, in eV", "methods_and_checks": ["A threshold is the least energy that an electron has to bring for the parts at rest, with no barrier or resonance calculated, and a negative one means that the step gives out energy. Single points in PySCF, in a triple-zeta basis with diffuse functions (quadruple zeta for CCSD(T)), on ωB97X-D3(BJ) structures, with a shared spin–orbit shift and, unless the value is vertical, zero-point energy. A member may never have been made. Each ion has the lowest form that any start reached. Other isomers weren't searched for, and may lie lower. The check that follows covers only the members that are marked as within it. On 16 measured thresholds of dissociative ionisation (of halomethanes, three hydrides and three carbonyls), ωB97M-V is off by a mean of 0.25 eV (2.1%), which passes the limit of 3% that was set beforehand, as do its trends."], "members": [{"member": "e⁻ + Cr(CO)4(PMe3) → Cr(CO)3(PMe3)⁺ + CO + 2 e⁻", "note": "The methods disagree on the spin of Cr(CO)3(PMe3)⁺: the quartet is lower in PBE0-D3(BJ) and r²SCAN-D4, by up to 0.21 eV. The relaxed Cr(CO)3(PMe3)⁺ is taken as the sextet in every method. ωB97M-V lies 0.77 eV outside the other functionals' range for this value, so the main value is unsure. In smaller compounds of transition metals where it did so, CCSD(T) usually lay towards the others.", "ωB97M-V": 7.04, "PBE0-D3(BJ)": 7.8, "r²SCAN-D4": 8.61, "B2GP-PLYP-D3(BJ)": 9.12}, {"member": "e⁻ + Mo(CO)4(PMe3) → Mo(CO)3(PMe3)⁺ + CO + 2 e⁻", "note": "ωB97M-V lies 0.45 eV outside the other functionals' range for this value, so the main value is unsure. In smaller compounds of transition metals where it did so, CCSD(T) usually lay towards the others.", "ωB97M-V": 8.35, "PBE0-D3(BJ)": 8.79, "r²SCAN-D4": 8.92, "B2GP-PLYP-D3(BJ)": 8.97}, {"member": "e⁻ + W(CO)4(PMe3) → W(CO)3(PMe3)⁺ + CO + 2 e⁻", "note": "ωB97M-V lies 0.51 eV outside the other functionals' range for this value, so the main value is unsure. In smaller compounds of transition metals where it did so, CCSD(T) usually lay towards the others.", "ωB97M-V": 8.7, "PBE0-D3(BJ)": 9.21, "r²SCAN-D4": 9.38, "B2GP-PLYP-D3(BJ)": 9.31}, {"member": "e⁻ + Ru(CO)4(PMe3) → Ru(CO)3(PMe3)⁺ + CO + 2 e⁻", "note": "ωB97M-V lies 0.41 eV outside the other functionals' range for this value, so the main value is unsure. In smaller compounds of transition metals where it did so, CCSD(T) usually lay towards the others.", "ωB97M-V": 7.69, "PBE0-D3(BJ)": 8.1, "r²SCAN-D4": 8.37, "B2GP-PLYP-D3(BJ)": 8.5}], "agreement": {"margin": 0.05, "all methods": {"on_each_member's_sign": {"agree": 4, "disagree": 0}, "on_each_pair's_order": {"agree": 4, "disagree": 2}}, "PBE0-D3(BJ) against ωB97M-V": {"on_each_member's_sign": {"agree": 4, "disagree": 0}, "on_each_pair's_order": {"agree": 6, "disagree": 0}, "mean_difference": 0.53, "mean_absolute_difference_as_percent_of_the_mean_size": 6.7, "mean_absolute_difference_in_changes_between_members_as_percent_of_their_mean_size": 19.9}, "r²SCAN-D4 against ωB97M-V": {"on_each_member's_sign": {"agree": 4, "disagree": 0}, "on_each_pair's_order": {"agree": 5, "disagree": 1}, "mean_difference": 0.875, "mean_absolute_difference_as_percent_of_the_mean_size": 11.0, "mean_absolute_difference_in_changes_between_members_as_percent_of_their_mean_size": 53.2}, "B2GP-PLYP-D3(BJ) against ωB97M-V": {"on_each_member's_sign": {"agree": 4, "disagree": 0}, "on_each_pair's_order": {"agree": 4, "disagree": 2}, "mean_difference": 1.03, "mean_absolute_difference_as_percent_of_the_mean_size": 13.0, "mean_absolute_difference_in_changes_between_members_as_percent_of_their_mean_size": 81.6}}}, {"quantity": "the threshold at 0 K of dissociative attachment, with the electron on what remains, in eV", "methods_and_checks": ["A threshold is the least energy that an electron has to bring for the parts at rest, with no barrier or resonance calculated, and a negative one means that the step gives out energy. Single points in PySCF, in a triple-zeta basis with diffuse functions (quadruple zeta for CCSD(T)), on ωB97X-D3(BJ) structures, with a shared spin–orbit shift and, unless the value is vertical, zero-point energy. A member may never have been made. Each ion has the lowest form that any start reached. Other isomers weren't searched for, and may lie lower. Thresholds of attachment aren't checked against measurements."], "members": [{"member": "e⁻ + Cr(CO)4(PMe3) → Cr(CO)3(PMe3)⁻ + CO", "note": "The quartet of Cr(CO)3(PMe3)⁻ lies too close to its doublet to be sure of its spin. In the reference determinant of B2GP-PLYP-D3(BJ), Cr(CO)3(PMe3)⁻ is a mixture of spins (⟨S²⟩ is 1.26, against 0.75 for a pure doublet), which makes B2GP-PLYP-D3(BJ) less sure.", "ωB97M-V": 0.81, "PBE0-D3(BJ)": 0.87, "r²SCAN-D4": 0.77, "B2GP-PLYP-D3(BJ)": 1.23}, {"member": "e⁻ + Mo(CO)4(PMe3) → Mo(CO)3(PMe3)⁻ + CO", "ωB97M-V": 0.68, "PBE0-D3(BJ)": 0.74, "r²SCAN-D4": 0.67, "B2GP-PLYP-D3(BJ)": 0.66}, {"member": "e⁻ + W(CO)4(PMe3) → W(CO)3(PMe3)⁻ + CO", "ωB97M-V": 0.66, "PBE0-D3(BJ)": 0.77, "r²SCAN-D4": 0.73, "B2GP-PLYP-D3(BJ)": 0.71}, {"member": "e⁻ + Ru(CO)4(PMe3) → Ru(CO)3(PMe3)⁻ + CO", "ωB97M-V": 0.32, "PBE0-D3(BJ)": 0.38, "r²SCAN-D4": 0.26, "B2GP-PLYP-D3(BJ)": 0.25}], "agreement": {"margin": 0.05, "all methods": {"on_each_member's_sign": {"agree": 4, "disagree": 0}, "on_each_pair's_order": {"agree": 4, "disagree": 0, "too_close_to_tell": 2}}, "PBE0-D3(BJ) against ωB97M-V": {"on_each_member's_sign": {"agree": 4, "disagree": 0}, "on_each_pair's_order": {"agree": 5, "disagree": 0, "too_close_to_tell": 1}, "mean_difference": 0.0725, "mean_absolute_difference_as_percent_of_the_mean_size": 11.7, "mean_absolute_difference_in_changes_between_members_as_percent_of_their_mean_size": 10.1}, "r²SCAN-D4 against ωB97M-V": {"on_each_member's_sign": {"agree": 4, "disagree": 0}, "on_each_pair's_order": {"agree": 4, "disagree": 0, "too_close_to_tell": 2}, "mean_difference": -0.01, "mean_absolute_difference_as_percent_of_the_mean_size": 7.3, "mean_absolute_difference_in_changes_between_members_as_percent_of_their_mean_size": 28.2}, "B2GP-PLYP-D3(BJ) against ωB97M-V": {"on_each_member's_sign": {"agree": 4, "disagree": 0}, "on_each_pair's_order": {"agree": 5, "disagree": 0, "too_close_to_tell": 1}, "mean_difference": 0.095, "mean_absolute_difference_as_percent_of_the_mean_size": 22.7, "mean_absolute_difference_in_changes_between_members_as_percent_of_their_mean_size": 103.4}}}]}